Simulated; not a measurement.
{"material": "amorphous SiO₂/largely crystalline HfO₂ with an oxide layer of Gd", "family": "dipole layers between amorphous silica and largely crystalline hafnia", "design": {"dopant": "Gd", "codopant": null, "share": 50}, "added_cations_1e14_per_cm2": {"Gd": 7.26}, "method": "Learned potentials made this structure. NEP89 quenched the two films, and PET-MAD relaxed them, and then, with every mass set to 25 u, melted the middle of the stack at 5000 K, held it at 3200 K for 4.5 ps, cooled it to 1400 K in 9 ps and then to 100 K, and relaxed it. r²SCAN in VASP at 420 eV (PAW, Γ point, dipole correction) then relaxed it for up to 12 steps, towards 0.12 eV/Å. Atoms tagged 0 stayed where the potentials put them, and those tagged 2 moved as one body. A threshold shift is the vacuum step of a blank, which is the same stack with a layer of HfO₂, less this stack's. The learned potential is poor for open 4f shells, so it melted Y in place of Gd, and only the DFT relaxation tells the two apart. There Gd is trivalent, with its 4f electrons held in the core, so their levels are left out of the gap. Our DFT code has no PAW file of Eu, Gd or Yb with 4f in the core, so VASP calculated these cells. The undoped ones are our DFT code's.", "check_against_measurements": "This method missed its check: for six elements, differences between mean shifts were 0.32 V off, where 0.25 was allowed and predicting no change gives 0.44. That supports a large change's direction, and not its size. The other quantities are unchecked. Measured with Gd alone, in other stacks: about −0.35 V from a cap of unknown dose, though +0.11 V without the gate's silicon overlayer (Caraveo-Frescas et al., Applied Physics Letters, 2012).", "limits": "There is no silicon channel, gate metal or fixed charge, and the layer was put at the interface by hand. The potentials have no explicit long-range electrostatics. PET-MAD's energies favour large dipoles more than r²SCAN's do, so it probably exaggerates differences between layers. The slab's free faces can set its gap. The melt's height is fixed by an assumed volume for each oxide, which the added thickness mostly repeats.", "note": "This is one small glass. Its step scatters from glass to glass by 0.6 to 1.2 V, depending on the layer, so only the mean of many is a prediction. A state's shares are of its weight inside VASP's PAW spheres, and another division would give other shares.", "zero_of_the_shifts": "The blank only adds HfO₂ to HfO₂, which should shift nothing, yet its vacuum step lies 0.26 ± 0.05 V from that of the stack with no layer, for an unknown cause. So the zero of these shifts is unsure by about that much, and those from the blank were mostly more negative than the measured ones.", "threshold_shift_of_all_cells_V": {"mean": -0.396, "standard_error": 0.07, "cells": 127, "mean_from_the_stack_with_no_layer": -0.132}, "r2SCAN": {"vacuum_step_hafnia_less_silica_eV": -0.189, "slab_gap_eV": 3.9, "highest_filled_state_shares": {"O": 0.95, "Si": 0.0, "Hf": 0.05, "Gd": 0.0}, "lowest_empty_state_shares": {"O": 0.32, "Si": 0.09, "Hf": 0.12, "Gd": 0.48}, "threshold_shift_V": -1.491, "largest_force_left_eV_per_angstrom": 0.065, "dopants": {"Gd": {"effective_coordination_number": 4.95, "oxygen_bond_angstrom": 2.253, "share_of_its_oxygens_on_Si": 0.52, "share_of_its_oxygens_on_Hf": 0.52}}, "Si_O_Si_bridges": 39, "oxygens_on_one_Si": 17, "O_O_bonds": 0}, "structure_from_the_learned_potentials": {"cell_angstrom": [10.5, 10.5, 29.0], "elements": "O O Si O O Si O Si Si O O O Si O O O O O O O O O O Si O O O O O Si Si O Si Si O O O O Si O O O O Si Si O Si Si Si O O Si Si O Si O O O Si O O O Si O Si O O Si O O O Si O O Hf O O O Hf O Hf O O O O O O Hf O O Hf O O O O O Hf O Hf O Hf O Hf O Hf Hf O Hf Hf Hf O Hf O O Hf O O Hf O Hf O Hf O O O O O O O O Hf Hf O Hf O O O O Hf O Hf O O O O Gd Gd O O O O Gd Gd Gd Gd O O O O Gd Gd O O O", "tags": "10111001000001111011110001100110010111100010001010000010110100100001101012122121121112211211112112221122221222212121212211221221111211122221121211111111111111111111", "positions_angstrom": [[7.095, 7.845, 11.444], [4.267, 9.809, 8.631], [2.075, 2.358, 10.446], [9.181, 5.533, 13.291], [2.935, 3.055, 11.567], [1.011, 0.326, 6.584], [6.202, 9.382, 6.711], [6.719, 1.152, 12.554], [4.406, 6.244, 7.053], [1.91, 1.123, 5.482], [3.037, 5.492, 7.443], [6.726, 3.792, 5.023], [10.164, 8.204, 6.471], [1.221, 6.512, 9.643], [8.073, 0.869, 13.418], [2.61, 10.372, 16.407], [8.788, 3.823, 11.255], [7.624, 4.59, 7.441], [2.218, 9.534, 10.416], [5.97, 10.25, 12.148], [2.995, 1.378, 9.583], [0.646, 1.808, 10.815], [8.337, 10.475, 7.701], [10.288, 6.881, 9.013], [7.386, 8.302, 8.75], [1.931, 3.925, 9.329], [8.868, 9.639, 10.668], [5.408, 3.419, 7.305], [9.9, 5.67, 8.007], [3.378, 0.656, 15.177], [5.956, 8.667, 12.349], [10.489, 1.35, 7.289], [3.357, 1.663, 6.009], [1.772, 5.252, 10.464], [8.288, 2.269, 6.37], [0.672, 4.828, 11.542], [4.566, 8.004, 11.725], [3.232, 5.734, 10.939], [8.136, 8.31, 10.228], [9.252, 4.658, 5.519], [2.946, 2.609, 7.29], [0.332, 9.541, 5.858], [3.556, 10.26, 13.888], [2.288, 4.052, 7.618], [7.985, 3.82, 6.051], [8.599, 2.178, 9.005], [7.88, 2.905, 10.263], [4.647, 9.438, 7.09], [2.803, 10.314, 9.163], [0.233, 6.815, 5.836], [1.908, 10.267, 7.808], [6.268, 4.406, 8.294], [8.918, 1.454, 7.608], [4.84, 5.424, 5.687], [5.462, 2.384, 16.61], [10.433, 8.205, 8.085], [2.739, 7.109, 13.124], [6.624, 3.831, 9.752], [7.622, 9.087, 7.365], [9.18, 7.043, 10.163], [4.16, 0.255, 6.237], [5.475, 5.844, 8.261], [9.865, 4.346, 12.406], [4.175, 7.852, 6.843], [10.364, 5.351, 6.475], [8.543, 8.26, 6.312], [1.026, 4.237, 6.617], [3.922, 6.549, 12.157], [4.939, 5.521, 12.892], [4.233, 2.712, 5.093], [7.346, 1.664, 11.125], [5.255, 3.833, 5.708], [0.336, 2.321, 18.223], [6.652, 0.669, 23.916], [6.493, 2.517, 19.802], [6.655, 4.169, 23.926], [1.4, 0.667, 23.917], [8.435, 9.651, 19.356], [2.696, 9.41, 23.548], [5.267, 2.064, 18.203], [9.554, 0.664, 18.52], [9.422, 2.417, 22.157], [5.736, 0.609, 20.265], [9.769, 3.86, 16.219], [6.93, 2.69, 16.176], [9.093, 7.669, 23.969], [6.7, 5.916, 21.965], [3.91, 10.481, 18.045], [5.397, 4.12, 20.363], [6.697, 9.419, 21.959], [1.037, 3.226, 15.169], [0.289, 0.66, 20.308], [0.208, 7.904, 20.209], [5.483, 7.669, 20.4], [6.701, 2.426, 21.963], [4.789, 0.969, 16.025], [9.527, 3.987, 18.542], [1.448, 5.913, 21.965], [2.699, 2.413, 23.551], [6.652, 7.67, 23.918], [6.533, 9.261, 19.765], [8.279, 2.115, 19.011], [7.948, 9.416, 23.543], [4.168, 9.412, 22.157], [0.034, 0.667, 22.443], [7.949, 2.415, 23.547], [7.427, 7.352, 18.782], [7.949, 5.916, 23.55], [2.697, 5.911, 23.552], [0.034, 7.666, 22.444], [3.842, 7.663, 23.975], [1.51, 9.452, 19.848], [3.847, 4.161, 23.977], [2.816, 3.826, 18.979], [5.283, 7.663, 22.447], [9.796, 5.926, 18.039], [4.171, 5.914, 22.164], [9.416, 7.872, 18.568], [1.4, 7.663, 23.92], [0.037, 4.166, 22.447], [5.772, 2.249, 13.198], [2.352, 6.282, 14.987], [9.093, 0.664, 23.968], [9.42, 9.417, 22.152], [0.37, 1.394, 15.302], [3.841, 0.658, 23.97], [1.451, 2.423, 21.964], [2.728, 0.853, 19.415], [0.092, 3.964, 20.225], [1.847, 4.839, 16.447], [6.375, 5.868, 19.832], [5.288, 4.166, 22.451], [3.102, 8.887, 18.844], [1.591, 2.53, 19.814], [4.495, 3.637, 16.214], [4.173, 2.416, 22.164], [1.447, 9.414, 21.961], [9.096, 4.164, 23.971], [5.282, 0.664, 22.445], [7.714, 4.458, 19.314], [3.601, 4.834, 17.504], [1.404, 4.166, 23.925], [3.926, 6.594, 16.134], [9.421, 5.916, 22.161], [0.363, 9.514, 18.128], [2.334, 9.224, 12.511], [7.054, 6.142, 13.41], [0.453, 9.797, 13.327], [0.812, 7.406, 15.266], [5.218, 5.85, 18.199], [6.208, 8.101, 13.824], [8.693, 1.999, 15.259], [9.495, 6.13, 15.81], [5.978, 7.363, 16.756], [3.967, 3.417, 13.341], [7.292, 6.154, 15.492], [8.986, 0.384, 16.662], [2.124, 4.559, 13.96], [9.151, 8.136, 16.608], [0.229, 9.664, 15.756], [9.813, 0.515, 11.98], [2.815, 2.132, 14.784], [10.21, 3.155, 13.468], [5.635, 9.366, 17.936]]}, "structure_after_r2SCAN": {"cell_angstrom": [10.5, 10.5, 29.0], "elements": "O O Si O O Si O Si Si O O O Si O O O O O O O O O O Si O O O O O Si Si O Si Si O O O O Si O O O O Si Si O Si Si Si O O Si Si O Si O O O Si O O O Si O Si O O Si O O O Si O O Hf O O O Hf O Hf O O O O O O Hf O O Hf O O O O O Hf O Hf O Hf O Hf O Hf Hf O Hf Hf Hf O Hf O O Hf O O Hf O Hf O Hf O O O O O O O O Hf Hf O Hf O O O O Hf O Hf O O O O Gd Gd O O O O Gd Gd Gd Gd O O O O Gd Gd O O O", "tags": "10111001000001111011110001100110010111100010001010000010110100100001101012122121121112211211112112221122221222212121212211221221111211122221121211111111111111111111", "positions_angstrom": [[7.099, 7.781, 11.402], [4.267, 9.809, 8.631], [2.112, 2.316, 10.426], [9.278, 5.378, 13.247], [2.978, 2.996, 11.547], [1.011, 0.326, 6.584], [6.202, 9.382, 6.711], [6.665, 0.977, 12.461], [4.406, 6.244, 7.053], [1.91, 1.123, 5.482], [3.037, 5.492, 7.443], [6.726, 3.792, 5.023], [10.164, 8.204, 6.471], [1.214, 6.494, 9.653], [8.029, 0.636, 13.276], [2.564, 10.129, 16.315], [8.734, 3.738, 11.246], [7.624, 4.59, 7.441], [2.187, 9.512, 10.382], [5.88, 10.102, 12.054], [3.042, 1.359, 9.555], [0.66, 1.798, 10.729], [8.337, 10.475, 7.701], [10.288, 6.881, 9.013], [7.386, 8.302, 8.75], [1.93, 3.888, 9.29], [8.844, 9.657, 10.665], [5.408, 3.419, 7.305], [9.9, 5.67, 8.007], [3.335, 0.384, 15.079], [5.914, 8.528, 12.31], [10.489, 1.35, 7.289], [3.357, 1.663, 6.009], [1.768, 5.19, 10.409], [8.288, 2.269, 6.37], [0.672, 4.714, 11.461], [4.57, 7.802, 11.659], [3.261, 5.622, 10.802], [8.136, 8.318, 10.226], [9.252, 4.658, 5.519], [2.946, 2.609, 7.29], [0.332, 9.541, 5.858], [3.517, 9.966, 13.801], [2.288, 4.052, 7.618], [7.985, 3.82, 6.051], [8.599, 2.178, 9.005], [7.818, 2.842, 10.251], [4.647, 9.438, 7.09], [2.805, 10.302, 9.157], [0.233, 6.815, 5.836], [1.908, 10.267, 7.808], [6.268, 4.406, 8.294], [8.918, 1.454, 7.608], [4.84, 5.424, 5.687], [5.359, 2.135, 16.537], [10.433, 8.205, 8.085], [2.778, 6.786, 13.071], [6.608, 3.834, 9.749], [7.622, 9.087, 7.365], [9.191, 7.056, 10.164], [4.16, 0.255, 6.237], [5.475, 5.844, 8.261], [9.897, 4.186, 12.337], [4.175, 7.852, 6.843], [10.364, 5.351, 6.475], [8.543, 8.26, 6.312], [1.026, 4.237, 6.617], [3.969, 6.327, 12.072], [5.0, 5.286, 12.746], [4.233, 2.712, 5.093], [7.183, 1.618, 11.049], [5.255, 3.833, 5.708], [0.279, 1.978, 18.055], [6.602, 0.322, 23.732], [6.432, 2.192, 19.655], [6.605, 3.821, 23.742], [1.35, 0.32, 23.733], [8.379, 9.318, 19.214], [2.646, 9.062, 23.364], [5.135, 1.755, 18.105], [9.488, 0.335, 18.413], [9.372, 2.069, 21.973], [5.664, 0.263, 20.088], [9.709, 3.525, 16.112], [6.841, 2.523, 16.219], [9.043, 7.321, 23.785], [6.65, 5.568, 21.78], [3.885, 10.187, 17.946], [5.334, 3.787, 20.192], [6.646, 9.071, 21.775], [0.948, 2.922, 15.069], [0.226, 0.323, 20.145], [0.167, 7.572, 20.039], [5.42, 7.325, 20.225], [6.651, 2.078, 21.778], [4.757, 0.724, 15.883], [9.449, 3.648, 18.407], [1.398, 5.566, 21.78], [2.648, 2.065, 23.366], [6.602, 7.322, 23.734], [6.482, 8.916, 19.618], [8.207, 1.778, 18.854], [7.898, 9.068, 23.359], [4.118, 9.064, 21.973], [-0.016, 0.319, 22.259], [7.899, 2.067, 23.363], [7.374, 7.03, 18.67], [7.899, 5.568, 23.365], [2.647, 5.563, 23.368], [-0.016, 7.318, 22.259], [3.792, 7.315, 23.79], [1.464, 9.128, 19.686], [3.796, 3.814, 23.792], [2.744, 3.479, 18.81], [5.233, 7.316, 22.262], [9.693, 5.595, 17.943], [4.121, 5.566, 21.98], [9.354, 7.555, 18.448], [1.35, 7.315, 23.735], [-0.013, 3.819, 22.263], [5.77, 2.027, 13.251], [2.276, 6.009, 14.918], [9.043, 0.316, 23.784], [9.37, 9.07, 21.967], [0.23, 1.111, 15.038], [3.791, 0.31, 23.786], [1.401, 2.075, 21.779], [2.653, 0.515, 19.288], [0.028, 3.605, 20.062], [1.747, 4.616, 16.37], [6.308, 5.53, 19.669], [5.238, 3.818, 22.267], [3.056, 8.578, 18.678], [1.524, 2.185, 19.65], [4.361, 3.36, 16.1], [4.123, 2.068, 21.979], [1.397, 9.066, 21.776], [9.046, 3.816, 23.786], [5.232, 0.316, 22.26], [7.644, 4.106, 19.185], [3.504, 4.576, 17.408], [1.354, 3.818, 23.741], [3.886, 6.307, 15.983], [9.371, 5.568, 21.976], [0.299, 9.196, 17.998], [2.274, 8.898, 12.431], [7.116, 5.979, 13.216], [0.41, 9.506, 13.228], [0.783, 7.183, 15.139], [5.169, 5.522, 18.034], [6.179, 7.928, 13.771], [8.534, 1.709, 15.197], [9.479, 5.831, 15.693], [5.951, 7.086, 16.585], [3.983, 3.24, 13.4], [7.276, 5.856, 15.3], [8.919, 0.078, 16.549], [2.007, 4.291, 13.91], [9.064, 7.83, 16.502], [0.173, 9.379, 15.64], [9.914, 0.476, 12.028], [2.718, 1.835, 14.68], [10.185, 2.92, 13.316], [5.594, 9.079, 17.798]]}, "run_times": ["melt and quench of 2 cells with the learned potential PET-MAD, 64 runs (164 atoms): 2,354 to 4,982 s each on 4 vCPUs (AMD EPYC, Intel Xeon).", "r²SCAN relaxation in VASP, 128 runs (164 atoms): 1,077 to 14,718 s each on 16 vCPUs (AMD EPYC, Intel Xeon).", "HSE06 single point in VASP, 4 runs (164 atoms): 1,086 to 1,858 s each on 16 vCPUs (AMD EPYC)."]}